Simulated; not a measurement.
{"formula": "Ba2Pd4In5", "space_group": "Fmmm", "property": "electric field gradients and quadrupole couplings", "method": {"name": "r²SCAN", "program": "our DFT code", "known_error": "In our tests on 74 crystals, 83 quadrupole couplings of various elements lay typically 10% from the measured ones, and within 25% four times in five, though small ones can be far off."}, "notes": ["The gradients are for atoms at rest. Vzz is the tensor's principal value of largest size. A coupling is the size of eQVzz/h, for the isotope's tabulated quadrupole moment Q (Stone, IAEA, INDC(NDS)-0833, 2021). A site's number counts its element's sites in the structure's order.", "Spin–orbit coupling is left out, which can move the gradients at and beside In. In our tests it moved some heavy elements' by next to nothing, and Bi's in Bi₂Se₃ by over half.", "The gradient at Pd is what is left of large parts that cancel. In our repeats of gradients over 0.3 × 10²¹ V/m² that passed our other checks, our DFT code's and VASP's sizes differed by over a quarter at 3 of 36 sites of Pd and 12 of 55 of Pt."], "caution": "Some of these results are doubtful; see the notes after them.", "values": {"sites": {"Ba": {"Vzz_1e21_V_per_m2": 7.33, "asymmetry": 0.83, "isotope": "137Ba", "quadrupole_coupling_size_MHz": 41.8, "highest_NQR_line_MHz": 23.2}, "Pd": {"Vzz_1e21_V_per_m2": -3.05, "asymmetry": 0.04, "isotope": "105Pd", "quadrupole_coupling_size_MHz": 48.7, "highest_NQR_line_MHz": 14.6}, "In1": {"Vzz_1e21_V_per_m2": -14.1, "asymmetry": 0.98, "isotope": "115In", "quadrupole_coupling_size_MHz": 263, "highest_NQR_line_MHz": 40.2}, "In2": {"Vzz_1e21_V_per_m2": 8.06, "asymmetry": 0.13, "Vzz_axis": "at 89° to its shortest bond (to Pd)", "isotope": "115In", "quadrupole_coupling_size_MHz": 150, "highest_NQR_line_MHz": 25.0}, "In3": {"Vzz_1e21_V_per_m2": 6.99, "asymmetry": 0.9, "Vzz_axis": "along b", "isotope": "115In", "quadrupole_coupling_size_MHz": 130, "highest_NQR_line_MHz": 20.2}}}, "structure": {"cell": {"a": 6.272, "b": 11.294, "c": 15.696}, "sites": [["Ba", "8i", 0, 0, 0.355], ["Pd", "16m", 0, 0.1511, 0.1297], ["In", "4a", 0, 0, 0], ["In", "8e", 0.25, 0.25, 0], ["In", "8f", 0.25, 0.25, 0.25]], "relaxed_in": "r²SCAN", "starting_structure": "a calculated one from the Alexandria database"}, "ground_state": {"method": "r²SCAN", "program": "our DFT code", "energy_above_hull_meV_per_atom": 75, "magnetic_order": "none"}, "notes_on_the_results": {"notes": ["By Löwdin's projections, In1's p orbital along the axis of Vzz holds 0.83 electrons, and the two across it 0.67 each on average; In2's p orbital along the axis of Vzz holds 0.67 electrons, and the two across it 0.69 each on average; In3's p orbital along the axis of Vzz holds 0.66 electrons, and the two across it 0.70 each on average. These counts move charge from anions to cations, so they compare only between sites with like neighbours, and to about 0.03 electron. In our tests an imbalance of under 0.2 electron followed the gradient poorly.", "At Ba and Pd, a coarser mesh of k-points may change the gradient by up to a quarter, or by 0.04 × 10²¹ V/m² where it is small.", "Where the asymmetry is near 1, Vzz's sign and axis say little."]}, "run_times": {"this_property": ["Our DFT code, r²SCAN single point with electric field gradients, 2 runs (11 atoms): 8 s (375 k-points) and 15 s (640 k-points) on 16 vCPUs (AMD EPYC).", "Our DFT code, r²SCAN single point (11 atoms, 384 k-points): 13 s on 16 vCPUs (AMD EPYC).", "Together these used 9.6 vCPU-minutes."]}}